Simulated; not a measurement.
{"formula": "VNi4Pt", "space_group": "P2_1/m", "property": "magnetic ground state among collinear orders", "method": {"name": "r²SCAN", "program": "dft", "known_error": "On metals of V to Ni other than oxides and halides in our tests, it told rightly whether a magnet has a net moment or is an antiferromagnet in 82 of 96, made strong magnets' net moments 14% too large on average, and gave moments to 13 of 22 that have no magnetic order. Its competing phases and elements may have used any of our builds. Put on one zero, their energies agreed within 0.13 meV per atom in nine of ten, but about one magnetic run in fifty ended in another state."}, "notes": ["The moments are spins alone, and a site's is that within a sphere whose radius is about 0.4 of its atom's shortest bond.", "A label such as Ni1 counts that element's sites, in the structure's order.", "The values with spin–orbit coupling rest on a further run, with no atom moved and the spins started along c. All the others leave it out.", "Moments that are too large can reverse the polarisation's sign, as they do in iron.", "In our tests r²SCAN made most magnetic metals' net moments too large, a few by over half. A weak moment can be several times too large, and even a large one may not be real."], "caution": "Some of these results are doubtful; see the notes after them.", "structure": {"cell": {"a": 5.735, "b": 3.545, "c": 7.254, "beta": 108.67}, "sites": [["V", "2e", 0.1752, 0.25, 0.2976], ["Ni", "2e", 0.4861, 0.25, 0.1265], ["Ni", "2e", 0.4994, 0.25, 0.6235], ["Ni", "2e", 0.8257, 0.25, 0.4651], ["Ni", "2e", 0.8333, 0.25, 0.9512], ["Pt", "2e", 0.1675, 0.25, 0.7906]], "relaxed_in": "r²SCAN", "starting_structure": "a calculated one from the Alexandria database"}, "values": {"magnetic_order": "ferromagnetic", "kind_of_order_is_decided_in_this_method": true, "net_moment_μB_per_formula_unit": 1.33, "magnetisation_T": 0.22, "site_moments_μB": {"V": -0.11, "Ni1": 0.51, "Ni2": 0.24, "Ni3": 0.23, "Ni4": 0.5, "Pt": 0.09}, "spin_polarisation_at_fermi_level_percent": -32, "with_spin_orbit": {"sizes_of_spin_moments_μB": {"Ni": {"from": 0.2, "to": 0.48}}, "net_spin_moment_μB_per_formula_unit": 1.23}, "without_it_on_the_same_k_points": {"sizes_of_spin_moments_μB": {"Ni": {"from": 0.22, "to": 0.5}}, "net_spin_moment_μB_per_formula_unit": 1.28}, "list_of_orders": [{"order": "parallel spins", "energy_meV_per_magnetic_atom": 0}, {"order": "spins opposed in none of the Ni1–Ni4 pairs at 2.48 Å, all of the Ni2–Ni2 pairs at 2.52 Å, none of the Ni4–Ni4 pairs at 2.54 Å, none of the Ni1–Ni1 pairs at 2.59 Å and all of the Ni1–Ni4 pairs at 5.67 Å (0.2 to 0.5 μB on only 3/4 of the Ni)", "energy_meV_per_magnetic_atom": 4.8}, {"order": "spins opposed in none of the Ni1–Ni4 pairs at 2.48 Å, all of the Ni4–Ni4 pairs at 2.54 Å, none of the Ni1–Ni1 pairs at 2.59 Å and all of the Ni1–Ni4 pairs at 5.67 Å (0.3 μB on only 3/4 of the Ni)", "energy_meV_per_magnetic_atom": 12.2}]}, "ground_state": {"method": "r²SCAN", "program": "dft", "energy_above_hull_meV_per_atom": 54}, "notes_on_the_results": {"notes": ["By their coarse meshes of k-points, the list's energies can be several meV off.", "The polarisation is averaged over about 0.1 eV, and is negative since it favours the minority spin.", "This is the lowest state found from 41 collinear starts. The list's distances and energies, per magnetic atom, are from rougher runs with fewer k-points, on the structure relaxed from parallel spins. With the full k-points, and relaxed only where that promised a gain, the best other state lies 4.9 meV per magnetic atom higher. The list leaves out further states, from +12.5 up. The atoms that count as magnetic here are half of the Ni."]}}